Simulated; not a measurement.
{"formula": "K2ReF6", "space_group": "P-3m1", "property": "lattice thermal conductivity", "of": {"temperature_K": 600}, "method": {"name": "the phonons' Boltzmann equation with three-phonon, four-phonon and isotope scattering but none by spins, and wave-like tunnelling between branches, on forces from r²SCAN", "program": "Our DFT code, phono3py 4.13 and FourPhonon 1.3, with our own scripts for the force constants", "known_error": "In our tests near 300 K, some in PBEsol, crystals that were too anharmonic for this method or had imaginary modes came out at 0.3 to 4 times the measured value."}, "notes": ["Wavevectors q are in the reciprocal axes of the conventional cell.", "The values leave out spin–orbit coupling.", "The remaining notes are on the crystal's structure and ground state.", "With spin–orbit coupling a gap in r²SCAN is usually too narrow, so it needn't be nearer the real one than the gap without.", "The magnetic orders were compared without spin–orbit coupling, which is strong on Re, and can change which is lowest.", "r²SCAN can choose the wrong magnetic order, or give one to a crystal that really has none."], "caution": "Some of these results are doubtful; see the notes after them.", "values": {"conductivity_W_per_m_K": null}, "structure": {"cell": {"a": 5.851, "c": 4.523}, "sites": [["K", "2d", "1/3", "2/3", 0.2909], ["Re", "1a", 0, 0, 0], ["F", "6i", 0.164, 0.836, 0.7699]], "relaxed_in": "r²SCAN", "starting_structure": "a measured one from the Crystallography Open Database"}, "ground_state": {"method": "r²SCAN", "program": "our DFT code", "energy_above_hull_meV_per_atom": 0, "magnetic_order": "antiferromagnetic"}, "notes_on_the_results": {"notes": ["The conductivity isn't settled, since at 600 K the calculated widths of its phonons are on average 29.3% of their frequencies, counting none as over 100%, and we trust this perturbation theory only up to 8%. Without four-phonon scattering, whose calculated rates are unsure once they are so high, the mean width would be 9.8%. The fitted force constants give no imaginary phonon.", "The solution itself came to 0.54 W/(m K), as a mean over directions. That and the figures below may be far off, and count as no values. In our tests, crystals that were too anharmonic mostly came out at 0.4 to 0.9 times their measured conductivities, but CuI at 4 times. The force constants were fitted to the forces in 52 randomly displaced supercells, with Born charges found by perturbation theory in our DFT code with PBEsol+U, on the crystal as relaxed in that, with a U of 2.5 eV on Re.", "By direction, the solution came to 0.56 W/(m K) in the plane of a and b, and 0.50 along c.", "The forces are those of the antiferromagnetic state that was calculated, at 0 K. Its spins then have less symmetry than the crystal, so the fit averages the force constants over their domains, and misses the harmonic forces by 0.7%. Heat that the spins carry is left out, and so is their scattering of phonons. That scattering would lower the lattice's part, above all where the spins are disordered. In our test at 300 K, MnF₂, MnO and MnTe, and NiO and Fe₂O₃ with a U, came out at 0.7 to 1.4 times their measured conductivities, but Cr₂O₃ at 3.4 times.", "The heat capacity is 2.67 MJ/(m³ K). In displacements as large as classical thermal motion's, the cubic forces are 30% of the harmonic ones. The strongest bonds set that figure, which says little of a loosely held atom. Over all the modes, most of which carry little heat, the phonons' widths are on average 29.3% of their frequencies, and would be 9.8% without four-phonon scattering. Four-phonon collisions make 44% of the scattering of those that carry the heat.", "Half of the heat is carried by phonons below 46 cm⁻¹, and nine tenths below 236, in a spectrum that reaches 616 and whose widest gap runs from 275 to 499. Half is carried by free paths of over 1.3 nm, in modes that hold 1.6% of the heat capacity. Half is carried by phonons that are faster than 1.7 km/s, and half by those that live longer than 0.77 ps. These medians follow whichever modes still carry the heat, so more scattering can raise them.", "By frequency, in steps of 100 cm⁻¹ from zero, the shares of the heat are 77, 10, 6, 0, 0 and 8%. By branch, counted from the lowest at each wavevector, the first 6 carry 20, 27, 4, 24, 1 and 1%, and the other 21 together 23%.", "These are the 8 modes with the largest shares of the heat on this mesh of 1,053 wavevectors, each with its number of equivalent wavevectors, its frequency, speed and lifetime, and their joint share: branch 4 at q = (1/9, 0, 0), ×6, 26 cm⁻¹, 3.5 km/s, 3.6 ps, 7.6%; branch 4 at q = (1/9, 1/9, 1/13), ×12, 46 cm⁻¹, 2.9 km/s, 1.3 ps, 2.5%; branch 4 at q = (1/9, 1/9, 0), ×6, 44 cm⁻¹, 3.1 km/s, 1.6 ps, 1.9%; branch 2 at q = (1/9, 0, 0), ×6, 14 cm⁻¹, 2.0 km/s, 2.6 ps, 1.8%; branch 1 at q = (1/9, 0, 0), ×6, 13 cm⁻¹, 1.8 km/s, 3.0 ps, 1.6%; branch 1 at q = (1/9, 0, 1/13), ×6, 17 cm⁻¹, 1.8 km/s, 3.4 ps, 1.6%; branch 4 at q = (2/9, 0, 0), ×6, 50 cm⁻¹, 3.1 km/s, 1.4 ps, 1.5%; branch 1 at q = (0, 1/9, 1/13), ×6, 17 cm⁻¹, 1.8 km/s, 3.4 ps, 1.5%. The modes nearest Γ also stand for the longer waves that the mesh misses, so their shares, and those of the lowest frequencies, depend on the mesh. The four-phonon rates are sampled at random, so the lifetime and share of a mode that is scattered mostly that way can be far off.", "It would be 54% higher without four-phonon scattering, the same with one isotope of each element, and the same by relaxation times. Tunnelling between modes gives 63% of it, or 0.34 W/(m K), which is left out of the shares of the heat above. Our own correction for the longest sound waves, which phono3py's mesh samples poorly, gives 4% of the conductivity. In grains of 100 nm, whose walls scatter every phonon, it is 0.53 W/(m K), or 98% as much. That includes 0.34 W/(m K) of tunnelling, which was calculated again with the walls' scattering added to the modes' widths. Of the heat in those grains, tunnelling aside, half is carried below 47 cm⁻¹ and nine tenths below 249, and the lowest three branches carry 52%. With tunnelling, the conductivity within such a grain is 0.55 W/(m K) along a, 0.55 along b and 0.50 along c. Tunnelling isn't calculated again for the mean values without four-phonon scattering and with one isotope of each element, but is held at 0.34 W/(m K).", "By the fitted force constants, the lowest optical mode at Γ is 15 cm⁻¹, moving the atoms mostly perpendicular to c, with 100% of its kinetic energy on F; and the lowest mode of the waves that double the cell, at M, is 42 cm⁻¹, moving the atoms mostly along c, with 62% of its kinetic energy on Re and 35% on F. Under 40 cm⁻¹ the fit can be off by tens of cm⁻¹, and can hide a weak instability. A mode can be low because its atoms are heavy, so these shares needn't show which atom is held most loosely.", "At 600 K its phonons are strongly damped. Heat then also shifts their frequencies, which is left out, and can change the value by a third or more.", "In its harmonic spectrum, by frozen waves, a mode at Γ or on the zone's boundary is too soft, beside the calculation's noise, to be sure of its frequency or that it's real.", "The remaining notes are on the crystal's structure and ground state.", "Only estimates put some other structures of this formula higher, so one may still be lower. They rest partly on stored DFT results in our DFT code's r²SCAN+rVV10 and VASP's r²SCAN, shifted by a fit to the scale of our DFT code's r²SCAN, and partly on a structure that a learned potential relaxed, and DFT didn't.", "Without a U, the gap in r²SCAN of a compound with moments on an open d shell can be several times too narrow."]}, "run_times": {"this_property": ["Drawing of randomly displaced supercells: 2 s on 4 vCPUs (AMD EPYC).", "Our DFT code, r²SCAN single point, 56 runs (spin-polarised): from 9 s (54 atoms, 6 k-points) to 49 s (90 atoms, 2×2×2 k-mesh) on 16 vCPUs (AMD EPYC), summing to 25 min.", "Our DFT code, PBEsol+U single point (18 atoms, 36 k-points, spin-polarised): 11 s on 4 vCPUs (AMD EPYC).", "Our DFT code, PBEsol+U single point (18 atoms, 160 k-points, spin-polarised): 10 s on 16 vCPUs (AMD EPYC).", "Our DFT code, PBEsol+U relaxation (18 atoms, 36 k-points, spin-polarised, 5 steps): 8 s on 16 vCPUs (AMD EPYC).", "Our DFT code, PBEsol+U single point with band energies, 2 runs (18 atoms, 160 k-points, spin-polarised): 17 s (bands at 84 k-points) and 17 s (bands at 53 k-points) on 16 vCPUs (AMD EPYC).", "Our DFT code, PBEsol+U DFPT permittivity and Born charges with their ground state (18 atoms, 36 k-points, spin-polarised): 1.9 min on 16 vCPUs (AMD EPYC).", "phono3py and FourPhonon, phonon Boltzmann transport with three-phonon scattering and randomly sampled four-phonon processes, after a fit of force constants to given forces (9 atoms, 1,053 three-phonon q-points): 4.4 min on 16 vCPUs (AMD EPYC).", "Together these used 8.6 vCPU-hours."]}}